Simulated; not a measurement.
{"property": "migration barrier, by several methods", "host": "Al2O3", "host_structure": "corundum", "defect": "interstitial Zr", "charge": 4, "unpaired_electrons": 0, "definition": "The highest point of the lowest path that was found on which the guest can travel without end in at least one direction, counted from the defect's lowest form (a form is a relaxed local minimum), at a fixed charge and spin. As for diffusion in equilibrium, the path needn't pass through that form, though a guest that starts there has to get out of it first. The guest may take a host atom's site while that atom stays beside it (within 3.3 Å for the lowest form, unless the path has a lower one, and about 4.7 Å on the way, or 0.3 Å more in the larger cell). It leaves out the energy to form the defect, and any trapping at others. That path is r²SCAN's, for travel in all three dimensions. A rough first look in r²SCAN tried the charges +4, +3 and +2. This one was taken as the lowest of those over part of the gap. It needn't be the stable one at a given Fermi level.", "in_every_method": "The structures are r²SCAN's, in fixed supercells on the host's r²SCAN lattice, and the other methods' values are at those. A method shares the doubts of those that it builds on. There is no zero-point, thermal or spin–orbit term, and the two functionals have no added dispersion term. The values are for supercells with no spin polarisation, and a state with opposite moments on two parts of the defect can be lower. A charged cell has a uniform background, and no correction, which would nearly cancel in a barrier.", "check_against_measurements": "The only measured barriers of interstitials in oxides were of H, Li and He in TiO₂, SnO₂ and In₂O₃. The methods agreed far better with each other than with those. The search can miss a lower form or path, which no later method would mend, and a measured barrier can include trapping or be along a harder direction.", "methods": [{"method": "r²SCAN", "program": "dft", "how": "Plane-wave PAW DFT, on the host's r²SCAN lattice, with the supercell fixed and all atoms free. Forms were relaxed from many starts and joined by climbing-image elastic bands, in r²SCAN at 420 eV, in 80 sites with one mean-value k-point. The search then went on from its low forms and hops in 270 sites with the Γ point. In all it took 264 relaxations and 227 bands in r²SCAN. r²SCAN's barrier is from single points on the deciding structures, at 520 eV with one mean-value k-point. Those runs were made earlier, and aren't among the times below.", "known_error": "It missed 5 measured barriers in oxides by 0.42 eV on average (at worst 1.16 too low).", "doubts": ["Some of these results are doubtful; see the notes after them."], "barrier_eV": 4.26, "notes_on_the_results": {"doubts": ["2 of the search's elastic bands or relaxations gave no result, which could hide a lower path."]}}, {"method": "HSE06", "program": "dft", "how": "r²SCAN's value, plus the change from r²SCAN to HSE06 in self-consistent single points, in 80 sites at 520 eV with one mean-value k-point.", "known_error": "It missed 5 measured barriers in oxides by 0.44 eV on average (at worst 1.17 too low).", "doubts": ["Some of these results are doubtful; see the notes after them."], "barrier_eV": 4.19, "notes_on_the_results": {"doubts": ["r²SCAN's value in the smaller cell, where this and the later corrections are taken, differs from the larger cell's by 0.26 eV."]}}, {"method": "RPA+ on r²SCAN's orbitals", "program": "dft", "how": "r²SCAN's value, plus the change from r²SCAN to exact exchange with random-phase correlation and a local short-range correction, evaluated once on r²SCAN's orbitals. That is for the whole cell of 80 sites at 500 eV, without the cores' correlation, at the one k-point (½, ½, 0).", "known_error": "It missed 5 measured barriers in oxides by 0.47 eV on average (at worst 1.16 too low). Another k-point moved its change by up to 0.24 eV in a test with a small gap, and by 0.03 or less in four others.", "barrier_eV": 4.42, "each_run_with_its_scf": ["4.8 minutes on 32 vCPUs, with 14 GiB", "5.6 minutes on 32 vCPUs, with 14 GiB"]}, {"method": "RPA+ on HSE06's orbitals", "program": "dft", "how": "HSE06's value, plus the change from HSE06 to exact exchange with random-phase correlation and a local short-range correction, evaluated once on HSE06's orbitals. That is for the whole cell of 80 sites at 500 eV, without the cores' correlation, at the one k-point (½, ½, 0).", "known_error": "It missed 5 measured barriers in oxides by 0.47 eV on average (at worst 1.16 too low). Other k-points moved its change by up to 0.05 eV in five hops in Si and Ge.", "barrier_eV": 4.41, "each_run_with_its_scf": ["6.7 minutes on 32 vCPUs, with 20 GiB", "6.4 minutes on 32 vCPUs, with 20 GiB"]}, {"method": "CCSD(T) embedded in RPA+", "program": "dft", "how": "The value in RPA+ on HSE06's orbitals, plus the change when coupled cluster with singles, doubles and perturbative triples replaces it for a region around the defect, in the same cell and at the same k-point. It keeps about 8 to 11 virtual natural orbitals for each occupied one, with an MP2 correction for more. The rest of the crystal stays in RPA+.", "known_error": "It missed 5 measured barriers in oxides by 0.46 eV on average (at worst 1.13 too low). A larger region or more virtual orbitals moved it by up to 0.03 eV in five simple closed-shell hops.", "why_null": "It wasn't run, since a region of whole shells, with all the nearest neighbours of the atoms that change, would have over about 48 occupied orbitals, the limit that was set for these machines' memory.", "barrier_eV": null}], "structures": {"about": "r²SCAN's places in the smaller cell, in Å, of the atoms near the change, at the minimum and then at the saddle, where like atoms are paired by nearness. The saddle needn't lie beside the minimum, so the arrows needn't show a single hop, and an atom's periodic image may be nearer to the guest than the place that is shown.", "unit_cell_ang": [[4.759, 0.0, 0.0], [-2.379, 4.121, 0.0], [0.0, 0.0, 12.995]], "supercell_ang": [[4.759, 8.242, 0.0], [-4.759, 8.242, 0.0], [0.0, -5.495, 8.663]], "atoms": ["Zr 0.00 0.00 0.00 → 0.92 -0.93 -0.38", "Al -2.55 1.41 1.87 → -0.20 0.23 1.68", "Al 2.36 -1.39 -0.74 → 2.38 -1.44 -2.61", "Al -2.57 1.43 -0.46 → -2.61 1.49 1.18", "O -3.35 2.72 0.62 → -3.47 2.89 0.54", "O -4.00 1.45 2.90 → -3.95 1.38 2.62", "O -1.11 1.57 0.65 → -0.87 1.54 0.68", "O 0.64 -1.22 -1.57 → 0.67 -1.45 -2.15", "O 3.91 -1.48 -3.68 → 3.80 -1.40 -3.70", "O -3.24 0.07 0.61 → -3.19 -0.10 0.58", "O -1.80 0.10 2.84 → -1.65 0.09 2.73", "O 3.00 -2.89 -1.55 → 2.97 -2.83 -1.62", "O -1.76 2.67 2.89 → -1.82 2.72 2.68", "O 1.81 -0.06 0.65 → 1.50 0.21 1.00", "O -4.05 1.37 -1.54 → -4.19 1.25 -1.55", "O 3.21 0.05 -1.55 → 3.00 -0.07 -1.57", "O -1.81 2.75 -1.53 → -1.77 2.84 -1.52", "O 0.74 1.37 2.69 → 0.60 1.40 2.89", "O -1.74 0.12 -1.51 → -1.60 -0.05 -1.68", "O -1.17 -1.46 0.64 → -0.83 -1.26 0.67", "O 3.75 -1.40 0.61 → 3.70 -1.30 0.76", "O 1.50 -2.55 0.61 → 1.43 -2.58 0.69", "O 1.31 -2.71 -3.67 → 1.55 -2.72 -3.87", "O 1.54 0.17 -3.66 → 1.57 0.01 -3.79", "O 0.59 -1.43 2.73 → 0.60 -1.30 2.81", "O 0.56 1.35 -1.57 → 0.67 1.13 -1.58", "Al -2.51 1.39 -2.77 → -2.50 1.36 -2.37", "Al -0.12 0.02 3.65 → -0.11 0.00 4.00", "Al 2.25 -1.33 -4.35 → 2.25 -1.32 -4.95", "Al 4.56 0.01 -0.19 → 4.53 -0.05 -0.21", "Al 2.23 -4.00 -0.19 → 2.28 -4.00 -0.26", "Al -0.15 2.82 1.97 → -0.16 2.92 1.93", "Al -4.90 2.78 1.97 → -4.87 2.82 1.91", "Al 2.31 -1.35 2.00 → 2.38 -1.31 2.06", "Al 4.64 -2.71 -2.41 → 4.72 -2.84 -2.13", "Al 2.23 -4.08 -2.90 → 2.26 -4.20 -2.89", "Al -4.97 2.83 -0.72 → -4.87 2.78 -0.75", "Al 4.62 0.01 -2.90 → 4.70 0.08 -2.89", "Al -2.53 -1.40 2.00 → -2.59 -1.37 1.96", "Al 2.26 1.43 -2.39 → 2.27 1.43 -2.39", "Al -2.57 -1.44 -0.74 → -2.51 -1.28 -0.77", "Al -0.08 2.90 -0.76 → -0.10 2.58 -0.72", "Al -0.10 0.05 -2.91 → -0.22 0.02 -2.95", "Al -0.12 -2.77 1.50 → -0.17 -2.81 1.58", "Al 2.32 1.46 1.50 → 2.40 1.61 1.51", "O -5.57 1.54 0.62 → -5.59 1.53 0.58", "Al -0.14 -2.73 -2.38 → -0.28 -2.89 -2.51", "O 1.27 2.74 0.60 → 1.31 2.79 0.67", "O 5.34 -1.20 -1.55 → 5.29 -1.24 -1.52", "O 3.90 -4.01 -3.69 → 3.95 -4.03 -3.61", "O -0.88 4.03 0.60 → -0.86 4.10 0.59", "O 0.81 -4.10 -1.52 → 0.80 -4.07 -1.61", "Al -4.89 0.02 3.67 → -4.89 0.07 3.56", "Al -2.50 4.18 3.65 → -2.49 4.16 3.63"]}, "run_times": ["r²SCAN single point, in the DFT code, 2 runs (81 atoms): 7 to 9 s each on 16 vCPUs (AMD EPYC).", "HSE06 single point, in the DFT code, 2 runs (81 atoms): 19 to 27 s each on 16 vCPUs (AMD EPYC).", "RPA+ single point on r²SCAN's orbitals, in the DFT code, 2 runs (81 atoms): 288 to 336 s each on 32 vCPUs (AMD EPYC).", "RPA+ single point on HSE06's orbitals, in the DFT code, 2 runs (81 atoms): 388 to 404 s each on 32 vCPUs (AMD EPYC)."]}